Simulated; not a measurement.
{"reaction": "HfCl3(NMe2) → HfCl2(NMe2) + Cl", "what": "Loss of Cl from trichloro(dimethylamido)hafnium as a radical, in the gas", "ligands": {"NMe2": "dimethylamido"}, "about": "Each species is calculated as one uncharged molecule in vacuum, in its lowest form found, whatever its form in a real solid, liquid or vapour. Molecules are chosen to fill series, and some have never been made.", "series": ["Loss of Cl from MCl3(NMe2) as a radical, in the gas", "Loss of X from Hf(NMe2)X3 as a radical, in the gas", "Loss of Cl from HfCl3Z as a radical, in the gas", "Loss of Cl from HfClₙ(NMe2)₄₋ₙ as a radical, in the gas"], "method": {"program": "The DFT code, in Gaussian basis sets, with all electrons and scalar relativity (X2C).", "structures": "Shapes, conformers and spins were searched with the learned potential OrbMol-v2. The lowest few of each spin were then relaxed in PBE0-D3(BJ), which also gave the harmonic vibrations. That used x2c-TZVPPall on C and H, and the energies' basis on other atoms.", "energies": "Single points on those structures, each with a search for lower electronic states, in x2c-TZVPPall (quadruple zeta from K on) with added diffuse functions, and with no counterpoise correction. Open shells are unrestricted, and so is a singlet where that lowers it. Each species has the spin that is lowest in ωB97M-V, which is the main method. ωB97M(2) is a double hybrid. Its second-order term can fail badly for a partly filled d shell, above all in the first row.", "CCSD(T)": "On restricted Hartree–Fock orbitals, in x2c-TZVPPall, plus MP2's change on going to x2c-QZVPPall with added diffuse functions. Hf to Hg instead have cc-pwCVTZ-PP and cc-pwCVQZ-PP, with core potentials. The valence is correlated, with any shells just under it, and the rest is frozen. It isn't extrapolated to a complete basis.", "thermal_terms": "An ideal gas at 1 bar, of rigid rotors with PBE0-D3(BJ)'s unscaled harmonic vibrations. The entropy of modes under about 100 cm⁻¹ is damped by Grimme's formula. Only one conformer counts, so entropies and free energies of floppy molecules are rough. All the methods share these terms, and the spin–orbit shift.", "charges_and_bond_orders": "Intrinsic charges and spin populations come from the DFT code's own form of intrinsic atomic orbitals, and bond orders are Wiberg–Mayer indices in similar orbitals.", "spin_orbit_coupling": "Its shift is that of self-consistent two-component PBE0, in a triple-zeta basis with spin–orbit core potentials on heavy atoms. A light degenerate radical has its first-order lowering instead, and a free F, Cl or Br atom has its hydride's shift plus that lowering (an atom's from the DFT code's built-in PBE atom)."}, "check_against_measurements": "This reaction counts as unchecked, as the check had too few cases like it. On 30 measured transition metals' bond enthalpies (nearly all to F, Cl or methyl, and none of them to Zr or Hf), ωB97M-V is off by a mean of 18 kJ/mol (4.8%), and passes the marks that were set beforehand.", "check_of_the_search": "Of 139 random reactions that were searched again, with 2.5 times the effort and other random starts, 0 of 263 species and 2 of 32 saddles came out over 4 kJ/mol lower. The largest fall in a barrier was 41 kJ/mol (13%). The reaction enthalpies moved by a mean of 0.1 kJ/mol (0.04%). That leaves out 1 whose repeat hadn't ended.", "products_less_reactants": {"enthalpy_at_298_K_kJ_per_mol": {"ωB97M-V": 513.9, "PBE0-D3(BJ)": 506.5, "r²SCAN-D4": 511.0, "ωB97M(2)": 511.5, "CCSD(T)": 509.3}, "agreement": "The 5 values agree on its sign. They span 7 kJ/mol, or 1% of ωB97M-V's.", "its_parts_kJ_per_mol": {"ωB97M-V electronic energy": 519.8, "spin–orbit shift": -3.9, "PBE0-D3(BJ) zero-point energy": -3.9, "heating to 298 K": 1.9}, "PBE0-D3(BJ)_entropy_at_298_K_J_per_mol_K": 132, "ωB97M-V_Gibbs_energy_at_1_bar_kJ_per_mol": {"298 K": 475, "500 K": 447, "700 K": 420}, "D3(BJ)_dispersion's_part_of_PBE0's_value_kJ_per_mol": 9.1}, "the_broken_bond_in_PBE0-D3(BJ)": {"ligand": "Cl", "distances_Å": {"Hf–Cl": 2.333}, "bond_order": 0.98, "relaxed_force_constant_N_per_m": 235, "ligand's_intrinsic_charge_e": -0.37, "ligand's_Bader_charge_e": -0.65, "electronic_energy_to_part_the_unrelaxed_fragments_kJ_per_mol": 538, "their_relaxation_afterwards_kJ_per_mol": {"the rest": -27, "the ligand": 0}}, "ceilings_on_the_rate": {"method": "A rough ceiling, as no path was searched: the equilibrium constant, times the rate at which the two products would rejoin if every collision of hard spheres 5 Å across did so, and at most kT/h. A barrier to rejoining, a change of spin or the need to line up makes the real rate lower, perhaps by powers of ten. It's the forward rate alone, in the high-pressure limit, so a small molecule at a reactor's pressure can be far slower, and a surface far faster. The rates aren't checked against measurements, and an error of 10 kJ/mol changes one 8-fold at 300 °C. The methods share their entropies, whose error can be tenfold too, and isn't in the spread.", "200 °C": {"log10_of_the_rate_per_s": {"ωB97M-V": -40.0, "PBE0-D3(BJ)": -39.1, "r²SCAN-D4": -39.6, "ωB97M(2)": -39.7, "CCSD(T)": -39.4}, "spread_across_methods_in_powers_of_ten": 0.8, "in_ωB97M-V": {"set_by": "the products' parting", "ΔH_kJ_per_mol": 514, "log10_of_the_prefactor_of_exp(−ΔH/RT)_per_s": 16.8}}, "300 °C": {"log10_of_the_rate_per_s": {"ωB97M-V": -30.1, "PBE0-D3(BJ)": -29.4, "r²SCAN-D4": -29.8, "ωB97M(2)": -29.9, "CCSD(T)": -29.7}, "spread_across_methods_in_powers_of_ten": 0.7, "in_ωB97M-V": {"set_by": "the products' parting", "ΔH_kJ_per_mol": 514, "log10_of_the_prefactor_of_exp(−ΔH/RT)_per_s": 16.7}}, "400 °C": {"log10_of_the_rate_per_s": {"ωB97M-V": -23.1, "PBE0-D3(BJ)": -22.6, "r²SCAN-D4": -22.9, "ωB97M(2)": -23.0, "CCSD(T)": -22.8}, "spread_across_methods_in_powers_of_ten": 0.6, "in_ωB97M-V": {"set_by": "the products' parting", "ΔH_kJ_per_mol": 513, "log10_of_the_prefactor_of_exp(−ΔH/RT)_per_s": 16.7}}}, "species": [{"species": "HfCl3(NMe2)", "name": "trichloro(dimethylamido)hafnium", "formula": "C2H6Cl3HfN", "spin": "singlet", "starts_relaxed": {"by the learned potential": 16, "by DFT, until clearly higher": 1}, "in_PBE0-D3(BJ)": {"bonds_to_the_centre": [{"ligand": "Cl", "count": 2, "distances_Å": {"Hf–Cl": 2.333}, "bond_order": 0.98, "relaxed_force_constant_N_per_m": 235, "ligand's_intrinsic_charge_e": -0.37}, {"ligand": "Cl", "count": 1, "distances_Å": {"Hf–Cl": 2.323}, "bond_order": 1.04, "relaxed_force_constant_N_per_m": 242, "ligand's_intrinsic_charge_e": -0.34}, {"ligand": "NMe2", "count": 1, "distances_Å": {"Hf–N": 1.97}, "bond_order": 1.11, "relaxed_force_constant_N_per_m": 378, "ligand's_intrinsic_charge_e": -0.2}], "angles_degrees": {"Cl–Hf–Cl": [109, 113], "Cl–Hf–N": [107, 108]}, "centre's_charge_e": {"intrinsic": 1.27, "Bader": 2.42}, "dipole_moment_D": 3.27, "highest_filled_level_eV": -7.31, "orbital_gap_eV": 5.87, "zero_point_energy_kJ_per_mol": 223.6, "entropy_at_298_K_J_per_mol_K": 450, "strongest_harmonic_infrared_bands_[cm⁻¹,km/mol]": [[381, 170], [983, 112], [1200, 47], [3002, 108], [3069, 51]], "atoms_Å": "Hf 0.000 0.000 0.000; Cl -1.327 0.493 -1.855; Cl -0.293 1.649 1.625; Cl 2.234 -0.313 -0.557; C -0.050 -2.967 0.992; N -0.677 -1.688 0.757; C -2.071 -1.644 1.154; H 0.993 -2.947 0.677; H -0.561 -3.761 0.435; H -0.081 -3.230 2.056; H -2.507 -0.658 0.958; H -2.184 -1.840 2.227; H -2.665 -2.376 0.596"}}, {"species": "HfCl2(NMe2)", "name": "dichloro(dimethylamido)hafnium", "formula": "C2H6Cl2HfN", "spin": "doublet", "⟨S²⟩_in_ωB97M-V": 0.752, "starts_relaxed": {"by the learned potential": 24, "by DFT, until clearly higher": 1}, "in_PBE0-D3(BJ)": {"bonds_to_the_centre": [{"ligand": "Cl", "count": 2, "distances_Å": {"Hf–Cl": 2.336}, "bond_order": 1.0, "relaxed_force_constant_N_per_m": 223, "ligand's_intrinsic_charge_e": -0.38}, {"ligand": "NMe2", "count": 1, "distances_Å": {"Hf–N": 1.978}, "bond_order": 1.14, "relaxed_force_constant_N_per_m": 368, "ligand's_intrinsic_charge_e": -0.22}], "angles_degrees": {"Cl–Hf–Cl": [128], "Cl–Hf–N": [116]}, "centre's_charge_e": {"intrinsic": 0.98, "Bader": 1.89}, "centre's_intrinsic_spin_population": 1.06, "dipole_moment_D": 3.13, "highest_filled_level_eV": -5.27, "orbital_gap_eV": 3.43, "zero_point_energy_kJ_per_mol": 219.7, "entropy_at_298_K_J_per_mol_K": 416, "strongest_harmonic_infrared_bands_[cm⁻¹,km/mol]": [[378, 83], [991, 112], [3001, 133], [3052, 48], [3106, 36]], "atoms_Å": "Hf 0.000 0.000 0.000; Cl -1.263 -1.899 0.504; Cl -0.721 2.220 -0.084; C 2.530 -1.616 -0.407; N 1.912 -0.307 -0.404; C 2.845 0.753 -0.726; H 1.802 -2.393 -0.160; H 2.950 -1.851 -1.392; H 3.341 -1.670 0.329; H 3.276 0.608 -1.724; H 2.350 1.727 -0.715; H 3.667 0.786 -0.002"}}, {"species": "Cl", "name": "chlorine atom", "formula": "Cl", "smiles": "[Cl]", "spin": "doublet", "⟨S²⟩_in_ωB97M-V": 0.752}], "run_times": ["search over shapes, conformers and spins, with the learned potential OrbMol-v2, 2 runs (12 to 13 atoms): 40 to 41 s each on 4 vCPUs (AMD EPYC).", "PBE0-D3(BJ) relaxations and vibrations, in the DFT code, 2 runs (12 to 13 atoms): 247 to 308 s each on 8 vCPUs (AMD EPYC).", "single points in four functionals, with PBE0's charges and bond orders, in the DFT code, 2 runs (12 to 13 atoms): 160 to 164 s each on 8 vCPUs (AMD EPYC).", "PBE0-D3(BJ) relaxations and vibrations, in the DFT code (1 atoms): 5 s on 4 vCPUs (Intel Xeon).", "single points in four functionals, with PBE0's charges and bond orders, in the DFT code (1 atoms): 7 s on 4 vCPUs (Intel Xeon).", "PBE0 single points without and with spin–orbit coupling, in the DFT code (13 atoms): 18 s on 8 vCPUs (AMD EPYC).", "CCSD(T) in a triple-zeta basis, and MP2 in a quadruple-zeta one, in the DFT code, 2 runs (12 to 13 atoms): 296 to 1,140 s each on 16 vCPUs (AMD EPYC).", "PBE0 single points without and with spin–orbit coupling, in the DFT code, 2 runs (2 to 12 atoms): 3 to 86 s each on 4 vCPUs (AMD EPYC).", "CCSD(T) in a triple-zeta basis, and MP2 in a quadruple-zeta one, in the DFT code (1 atoms): 4 s on 4 vCPUs (AMD EPYC).", "PBE0-D3(BJ) single points of the two unrelaxed fragments, in the DFT code (12 atoms): 25 s on 4 vCPUs (AMD EPYC)."]}